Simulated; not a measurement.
{"series": "A monolayer of CuInP₂Se₆", "what_changes": "the biaxial strain", "about": "These values are gathered from the members' own records, and the series may have further members that aren't given here. A pair of members is compared in the methods that have both. The methods disagree on it if two put it in opposite orders, each by more than any stated margin, and it's otherwise too close to tell if one is within that margin. Signs are counted likewise. A percentage is null where the mean size is within the margin. Agreement between methods doesn't show that they're right.", "quantities": [{"quantity": "the size of the polarisation, in pC/m", "methods_and_checks": ["Plane-wave PAW DFT in VASP, for free-standing layers with static nuclei, each in its method's own structure. Any values in HSE06 or the RPA are instead single points on the r²SCAN+rVV10 structures. Each layer's type of structure is assumed, and it may never have been made in that form. The cell is hexagonal, with 10 atoms. The polar shift is the height of the mobile ion (Cu or Ag) over the middle of the chalcogens' two planes. The barrier is the top of the path over the polar form, with that form's lattice held. Polarisations, energies and gaps weren't checked against measurements. r²SCAN+rVV10's polar displacements are 21% off those measured in bulk crystals."], "members": [{"member": "−4% strain", "r²SCAN": 3.52, "r²SCAN+rVV10": 0.0, "PBEsol": 0.0, "LDA": 0.0}, {"member": "−2% strain", "note": "In PBEsol and LDA another form lies lower. In PBEsol and LDA its path has a deeper well, and so a climb that is greater than the barrier. Its HSE06 values are at 600 eV and 6×6 k-points, which is finer than in most cases.", "r²SCAN+rVV10": 3.32, "r²SCAN": 3.43, "PBEsol": 2.85, "LDA": 2.87, "HSE06": 3.3}, {"member": "−1% strain", "note": "Its HSE06 values are at 600 eV and 6×6 k-points, which is finer than in most cases.", "r²SCAN+rVV10": 3.33, "r²SCAN": 3.43, "PBEsol": 2.83, "LDA": 2.82, "HSE06": 3.31}, {"member": "0% strain", "note": "In r²SCAN+rVV10 and r²SCAN another form lies lower.", "r²SCAN+rVV10": 3.31, "r²SCAN": 3.39, "PBEsol": 2.8, "LDA": 2.76, "HSE06": 3.32}, {"member": "+1% strain", "r²SCAN+rVV10": 3.3, "r²SCAN": 3.4, "PBEsol": 2.79, "LDA": 2.73, "HSE06": 3.31}, {"member": "+2% strain", "r²SCAN+rVV10": 3.31, "r²SCAN": 3.4, "PBEsol": 2.81, "LDA": 2.73, "HSE06": 3.33}, {"member": "+4% strain", "r²SCAN+rVV10": 3.33, "r²SCAN": 3.42, "PBEsol": 2.92, "LDA": 2.79, "HSE06": 3.35}], "agreement": {"margin": 0.1, "all methods": {"on_each_member's_sign": {"agree": 6, "disagree": 0, "too_close_to_tell": 1}, "on_each_pair's_order": {"agree": 0, "disagree": 3, "too_close_to_tell": 18}}, "r²SCAN+rVV10 against r²SCAN": {"on_each_member's_sign": {"agree": 6, "disagree": 0, "too_close_to_tell": 1}, "on_each_pair's_order": {"agree": 0, "disagree": 3, "too_close_to_tell": 18}, "mean_difference": -0.584, "mean_absolute_difference_as_percent_of_the_mean_size": 17.0, "mean_absolute_difference_in_changes_between_members_as_percent_of_their_mean_size": null}, "PBEsol against r²SCAN": {"on_each_member's_sign": {"agree": 6, "disagree": 0, "too_close_to_tell": 1}, "on_each_pair's_order": {"agree": 0, "disagree": 3, "too_close_to_tell": 18}, "mean_difference": -0.999, "mean_absolute_difference_as_percent_of_the_mean_size": 29.1, "mean_absolute_difference_in_changes_between_members_as_percent_of_their_mean_size": null}, "LDA against r²SCAN": {"on_each_member's_sign": {"agree": 6, "disagree": 0, "too_close_to_tell": 1}, "on_each_pair's_order": {"agree": 0, "disagree": 3, "too_close_to_tell": 18}, "mean_difference": -1.04, "mean_absolute_difference_as_percent_of_the_mean_size": 30.4, "mean_absolute_difference_in_changes_between_members_as_percent_of_their_mean_size": null}, "HSE06 against r²SCAN": {"on_each_member's_sign": {"agree": 6, "disagree": 0}, "on_each_pair's_order": {"agree": 0, "disagree": 0, "too_close_to_tell": 15}, "mean_difference": -0.0917, "mean_absolute_difference_as_percent_of_the_mean_size": 2.7, "mean_absolute_difference_in_changes_between_members_as_percent_of_their_mean_size": null}}}, {"quantity": "the barrier to uniform reversal with the lattice held, in meV per cell", "methods_and_checks": ["Plane-wave PAW DFT in VASP, for free-standing layers with static nuclei, each in its method's own structure. Any values in HSE06 or the RPA are instead single points on the r²SCAN+rVV10 structures. Each layer's type of structure is assumed, and it may never have been made in that form. The cell is hexagonal, with 10 atoms. The polar shift is the height of the mobile ion (Cu or Ag) over the middle of the chalcogens' two planes. The barrier is the top of the path over the polar form, with that form's lattice held. Polarisations, energies and gaps weren't checked against measurements. r²SCAN+rVV10's polar displacements are 21% off those measured in bulk crystals."], "members": [{"member": "−4% strain", "r²SCAN": 23.45}, {"member": "−2% strain", "note": "In PBEsol and LDA another form lies lower. In PBEsol and LDA its path has a deeper well, and so a climb that is greater than the barrier. Its HSE06 values are at 600 eV and 6×6 k-points, which is finer than in most cases.", "r²SCAN+rVV10": 59.25, "r²SCAN": 99.28, "PBEsol": 15.43, "LDA": 13.37, "HSE06": 74.49}, {"member": "−1% strain", "note": "Its HSE06 values are at 600 eV and 6×6 k-points, which is finer than in most cases.", "r²SCAN+rVV10": 83.31, "r²SCAN": 134.12, "PBEsol": 40.29, "LDA": 32.15, "HSE06": 69.41}, {"member": "0% strain", "note": "In r²SCAN+rVV10 and r²SCAN another form lies lower.", "r²SCAN+rVV10": 115.21, "r²SCAN": 159.54, "PBEsol": 62.8, "LDA": 55.05, "HSE06": 105.75}, {"member": "+1% strain", "r²SCAN+rVV10": 136.56, "r²SCAN": 176.47, "PBEsol": 83.18, "LDA": 72.83, "HSE06": 137.44}, {"member": "+2% strain", "r²SCAN+rVV10": 151.33, "r²SCAN": 175.51, "PBEsol": 104.52, "LDA": 89.12, "HSE06": 155.46}, {"member": "+4% strain", "r²SCAN+rVV10": 136.49, "r²SCAN": 155.2, "PBEsol": 130.65, "LDA": 119.43, "HSE06": 137.79}], "agreement": {"margin": 0.5, "all methods": {"on_each_member's_sign": {"agree": 6, "disagree": 0}, "on_each_pair's_order": {"agree": 10, "disagree": 5}}, "r²SCAN+rVV10 against r²SCAN": {"on_each_member's_sign": {"agree": 6, "disagree": 0}, "on_each_pair's_order": {"agree": 12, "disagree": 2, "too_close_to_tell": 1}, "mean_difference": -36.3, "mean_absolute_difference_as_percent_of_the_mean_size": 24.2, "mean_absolute_difference_in_changes_between_members_as_percent_of_their_mean_size": 43.0}, "PBEsol against r²SCAN": {"on_each_member's_sign": {"agree": 6, "disagree": 0}, "on_each_pair's_order": {"agree": 11, "disagree": 4}, "mean_difference": -77.2, "mean_absolute_difference_as_percent_of_the_mean_size": 51.5, "mean_absolute_difference_in_changes_between_members_as_percent_of_their_mean_size": 85.3}, "LDA against r²SCAN": {"on_each_member's_sign": {"agree": 6, "disagree": 0}, "on_each_pair's_order": {"agree": 11, "disagree": 4}, "mean_difference": -86.4, "mean_absolute_difference_as_percent_of_the_mean_size": 57.6, "mean_absolute_difference_in_changes_between_members_as_percent_of_their_mean_size": 80.2}, "HSE06 against r²SCAN": {"on_each_member's_sign": {"agree": 6, "disagree": 0}, "on_each_pair's_order": {"agree": 11, "disagree": 3, "too_close_to_tell": 1}, "mean_difference": -36.6, "mean_absolute_difference_as_percent_of_the_mean_size": 24.4, "mean_absolute_difference_in_changes_between_members_as_percent_of_their_mean_size": 68.4}}}, {"quantity": "the energy with no polar shift over the polar form's, on that form's lattice, in meV per cell", "methods_and_checks": ["Plane-wave PAW DFT in VASP, for free-standing layers with static nuclei, each in its method's own structure. Any values in HSE06 or the RPA are instead single points on the r²SCAN+rVV10 structures. Each layer's type of structure is assumed, and it may never have been made in that form. The cell is hexagonal, with 10 atoms. The polar shift is the height of the mobile ion (Cu or Ag) over the middle of the chalcogens' two planes. The barrier is the top of the path over the polar form, with that form's lattice held. Polarisations, energies and gaps weren't checked against measurements. r²SCAN+rVV10's polar displacements are 21% off those measured in bulk crystals."], "members": [{"member": "−4% strain", "r²SCAN+rVV10": -0.1, "r²SCAN": 10.41, "PBEsol": -0.01, "LDA": -0.02}, {"member": "−2% strain", "note": "In PBEsol and LDA another form lies lower. In PBEsol and LDA its path has a deeper well, and so a climb that is greater than the barrier. Its HSE06 values are at 600 eV and 6×6 k-points, which is finer than in most cases.", "r²SCAN+rVV10": 47.02, "r²SCAN": 99.28, "PBEsol": 4.89, "LDA": -7.93, "HSE06": 32.07}, {"member": "−1% strain", "note": "Its HSE06 values are at 600 eV and 6×6 k-points, which is finer than in most cases.", "r²SCAN+rVV10": 83.31, "r²SCAN": 134.12, "PBEsol": 36.06, "LDA": 25.83, "HSE06": 69.41}, {"member": "0% strain", "note": "In r²SCAN+rVV10 and r²SCAN another form lies lower.", "r²SCAN+rVV10": 115.21, "r²SCAN": 165.54, "PBEsol": 61.0, "LDA": 50.81, "HSE06": 105.75}, {"member": "+1% strain", "r²SCAN+rVV10": 144.55, "r²SCAN": 195.37, "PBEsol": 82.76, "LDA": 70.3, "HSE06": 134.15}, {"member": "+2% strain", "r²SCAN+rVV10": 173.28, "r²SCAN": 225.56, "PBEsol": 104.52, "LDA": 87.64, "HSE06": 161.61}, {"member": "+4% strain", "r²SCAN+rVV10": 234.68, "r²SCAN": 291.52, "PBEsol": 158.51, "LDA": 128.87, "HSE06": 219.55}], "agreement": {"margin": 0.5, "all methods": {"on_each_member's_sign": {"agree": 5, "disagree": 1, "too_close_to_tell": 1}, "on_each_pair's_order": {"agree": 20, "disagree": 1}}, "r²SCAN against r²SCAN+rVV10": {"on_each_member's_sign": {"agree": 6, "disagree": 0, "too_close_to_tell": 1}, "on_each_pair's_order": {"agree": 21, "disagree": 0}, "mean_difference": 46.3, "mean_absolute_difference_as_percent_of_the_mean_size": 40.6, "mean_absolute_difference_in_changes_between_members_as_percent_of_their_mean_size": 14.2}, "PBEsol against r²SCAN+rVV10": {"on_each_member's_sign": {"agree": 6, "disagree": 0, "too_close_to_tell": 1}, "on_each_pair's_order": {"agree": 21, "disagree": 0}, "mean_difference": -50.0, "mean_absolute_difference_as_percent_of_the_mean_size": 43.9, "mean_absolute_difference_in_changes_between_members_as_percent_of_their_mean_size": 29.1}, "LDA against r²SCAN+rVV10": {"on_each_member's_sign": {"agree": 5, "disagree": 1, "too_close_to_tell": 1}, "on_each_pair's_order": {"agree": 20, "disagree": 1}, "mean_difference": -63.2, "mean_absolute_difference_as_percent_of_the_mean_size": 55.5, "mean_absolute_difference_in_changes_between_members_as_percent_of_their_mean_size": 38.9}, "HSE06 against r²SCAN+rVV10": {"on_each_member's_sign": {"agree": 6, "disagree": 0}, "on_each_pair's_order": {"agree": 15, "disagree": 0}, "mean_difference": -12.6, "mean_absolute_difference_as_percent_of_the_mean_size": 9.5, "mean_absolute_difference_in_changes_between_members_as_percent_of_their_mean_size": 3.6}}}, {"quantity": "the polar shift, in Å", "methods_and_checks": ["Plane-wave PAW DFT in VASP, for free-standing layers with static nuclei, each in its method's own structure. Any values in HSE06 or the RPA are instead single points on the r²SCAN+rVV10 structures. Each layer's type of structure is assumed, and it may never have been made in that form. The cell is hexagonal, with 10 atoms. The polar shift is the height of the mobile ion (Cu or Ag) over the middle of the chalcogens' two planes. The barrier is the top of the path over the polar form, with that form's lattice held. Polarisations, energies and gaps weren't checked against measurements. r²SCAN+rVV10's polar displacements are 21% off those measured in bulk crystals."], "members": [{"member": "−4% strain", "r²SCAN+rVV10": -0.025, "r²SCAN": 1.289, "PBEsol": -0.002, "LDA": 0.001}, {"member": "−2% strain", "note": "In PBEsol and LDA another form lies lower. In PBEsol and LDA its path has a deeper well, and so a climb that is greater than the barrier. Its HSE06 values are at 600 eV and 6×6 k-points, which is finer than in most cases.", "r²SCAN+rVV10": 1.257, "r²SCAN": 1.327, "PBEsol": 1.267, "LDA": 1.282}, {"member": "−1% strain", "note": "Its HSE06 values are at 600 eV and 6×6 k-points, which is finer than in most cases.", "r²SCAN+rVV10": 1.298, "r²SCAN": 1.345, "PBEsol": 1.296, "LDA": 1.304}, {"member": "0% strain", "note": "In r²SCAN+rVV10 and r²SCAN another form lies lower.", "r²SCAN+rVV10": 1.304, "r²SCAN": 1.345, "PBEsol": 1.298, "LDA": 1.302}, {"member": "+1% strain", "r²SCAN+rVV10": 1.304, "r²SCAN": 1.341, "PBEsol": 1.297, "LDA": 1.299}, {"member": "+2% strain", "r²SCAN+rVV10": 1.309, "r²SCAN": 1.337, "PBEsol": 1.303, "LDA": 1.3}, {"member": "+4% strain", "r²SCAN+rVV10": 1.313, "r²SCAN": 1.338, "PBEsol": 1.31, "LDA": 1.302}], "agreement": {"margin": 0.01, "all methods": {"on_each_member's_sign": {"agree": 6, "disagree": 1}, "on_each_pair's_order": {"agree": 10, "disagree": 0, "too_close_to_tell": 11}}, "r²SCAN against r²SCAN+rVV10": {"on_each_member's_sign": {"agree": 6, "disagree": 1}, "on_each_pair's_order": {"agree": 10, "disagree": 0, "too_close_to_tell": 11}, "mean_difference": 0.223, "mean_absolute_difference_as_percent_of_the_mean_size": 20.0, "mean_absolute_difference_in_changes_between_members_as_percent_of_their_mean_size": 96.0}, "PBEsol against r²SCAN+rVV10": {"on_each_member's_sign": {"agree": 6, "disagree": 0, "too_close_to_tell": 1}, "on_each_pair's_order": {"agree": 12, "disagree": 0, "too_close_to_tell": 9}, "mean_difference": 0.00129, "mean_absolute_difference_as_percent_of_the_mean_size": 0.7, "mean_absolute_difference_in_changes_between_members_as_percent_of_their_mean_size": 3.1}, "LDA against r²SCAN+rVV10": {"on_each_member's_sign": {"agree": 6, "disagree": 0, "too_close_to_tell": 1}, "on_each_pair's_order": {"agree": 11, "disagree": 0, "too_close_to_tell": 10}, "mean_difference": 0.00429, "mean_absolute_difference_as_percent_of_the_mean_size": 1.1, "mean_absolute_difference_in_changes_between_members_as_percent_of_their_mean_size": 4.6}}}, {"quantity": "the gap, in eV", "methods_and_checks": ["Plane-wave PAW DFT in VASP, for free-standing layers with static nuclei, each in its method's own structure. Any values in HSE06 or the RPA are instead single points on the r²SCAN+rVV10 structures. Each layer's type of structure is assumed, and it may never have been made in that form. The cell is hexagonal, with 10 atoms. The polar shift is the height of the mobile ion (Cu or Ag) over the middle of the chalcogens' two planes. The barrier is the top of the path over the polar form, with that form's lattice held. Polarisations, energies and gaps weren't checked against measurements. r²SCAN+rVV10's polar displacements are 21% off those measured in bulk crystals."], "members": [{"member": "−4% strain", "r²SCAN+rVV10": 1.166, "r²SCAN": 1.566, "PBEsol": 0.754, "PBEsol with spin–orbit coupling": 0.698, "LDA": 0.736, "HSE06": 1.853}, {"member": "−2% strain", "note": "In PBEsol and LDA another form lies lower. In PBEsol and LDA its path has a deeper well, and so a climb that is greater than the barrier. Its HSE06 values are at 600 eV and 6×6 k-points, which is finer than in most cases.", "r²SCAN+rVV10": 1.519, "r²SCAN": 1.52, "PBEsol": 1.032, "PBEsol with spin–orbit coupling": 0.968, "LDA": 0.989, "HSE06": 2.132}, {"member": "−1% strain", "note": "Its HSE06 values are at 600 eV and 6×6 k-points, which is finer than in most cases.", "r²SCAN+rVV10": 1.474, "r²SCAN": 1.465, "PBEsol": 1.027, "PBEsol with spin–orbit coupling": 0.967, "LDA": 0.992, "HSE06": 2.097}, {"member": "0% strain", "note": "In r²SCAN+rVV10 and r²SCAN another form lies lower.", "r²SCAN+rVV10": 1.411, "r²SCAN": 1.393, "PBEsol": 1.002, "PBEsol with spin–orbit coupling": 0.946, "LDA": 0.973, "HSE06": 2.05}, {"member": "+1% strain", "r²SCAN+rVV10": 1.336, "r²SCAN": 1.315, "PBEsol": 0.961, "PBEsol with spin–orbit coupling": 0.909, "LDA": 0.94, "HSE06": 1.972}, {"member": "+2% strain", "r²SCAN+rVV10": 1.253, "r²SCAN": 1.211, "PBEsol": 0.912, "PBEsol with spin–orbit coupling": 0.862, "LDA": 0.898, "HSE06": 1.855}, {"member": "+4% strain", "r²SCAN+rVV10": 1.024, "r²SCAN": 0.985, "PBEsol": 0.729, "PBEsol with spin–orbit coupling": 0.72, "LDA": 0.764, "HSE06": 1.621}], "agreement": {"margin": 0.02, "all methods": {"on_each_member's_sign": {"agree": 7, "disagree": 0}, "on_each_pair's_order": {"agree": 12, "disagree": 6, "too_close_to_tell": 3}}, "r²SCAN against r²SCAN+rVV10": {"on_each_member's_sign": {"agree": 7, "disagree": 0}, "on_each_pair's_order": {"agree": 16, "disagree": 5}, "mean_difference": 0.0389, "mean_absolute_difference_as_percent_of_the_mean_size": 5.8, "mean_absolute_difference_in_changes_between_members_as_percent_of_their_mean_size": 62.8}, "PBEsol against r²SCAN+rVV10": {"on_each_member's_sign": {"agree": 7, "disagree": 0}, "on_each_pair's_order": {"agree": 20, "disagree": 0, "too_close_to_tell": 1}, "mean_difference": -0.395, "mean_absolute_difference_as_percent_of_the_mean_size": 30.1, "mean_absolute_difference_in_changes_between_members_as_percent_of_their_mean_size": 36.5}, "PBEsol with spin–orbit coupling against r²SCAN+rVV10": {"on_each_member's_sign": {"agree": 7, "disagree": 0}, "on_each_pair's_order": {"agree": 19, "disagree": 1, "too_close_to_tell": 1}, "mean_difference": -0.445, "mean_absolute_difference_as_percent_of_the_mean_size": 33.9, "mean_absolute_difference_in_changes_between_members_as_percent_of_their_mean_size": 44.9}, "LDA against r²SCAN+rVV10": {"on_each_member's_sign": {"agree": 7, "disagree": 0}, "on_each_pair's_order": {"agree": 17, "disagree": 1, "too_close_to_tell": 3}, "mean_difference": -0.413, "mean_absolute_difference_as_percent_of_the_mean_size": 31.5, "mean_absolute_difference_in_changes_between_members_as_percent_of_their_mean_size": 49.0}, "HSE06 against r²SCAN+rVV10": {"on_each_member's_sign": {"agree": 7, "disagree": 0}, "on_each_pair's_order": {"agree": 20, "disagree": 0, "too_close_to_tell": 1}, "mean_difference": 0.628, "mean_absolute_difference_as_percent_of_the_mean_size": 47.9, "mean_absolute_difference_in_changes_between_members_as_percent_of_their_mean_size": 16.2}}}]}